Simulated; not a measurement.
{"formula": "MgSiO3", "space_group": "Pbcn", "property": "spin–orbit splittings at the band edges", "method": {"name": "r²SCAN with spin–orbit coupling", "program": "dft", "known_error": "In our tests on 11 semiconductors with no atom heavier than tellurium, r²SCAN's split-off energies were typically 5% under the measured ones (in Carrier and Wei, arXiv:cond-mat/0403409), while its gaps are usually too narrow, and its spin splittings have had only one test against measurement (Sakano et al., arXiv:1205.3005)."}, "notes": ["The bands, and so the gap, were made self-consistent with spin–orbit coupling, with no atom moved.", "The crystal has an inversion, which with time reversal keeps every level twofold, so no band's spins are split.", "The remaining notes are on the crystal's structure and ground state.", "A real form can lie above another if it is made at high pressure or temperature. DFT can also misrank two forms, as r²SCAN puts rutile above anatase, and hcp Co above bcc.", "The gap in r²SCAN is typically 20 to 30% too narrow, by our tests."], "values": {"r²SCAN_gap_without_the_coupling_eV": 5.55, "r²SCAN_gap_with_the_coupling_eV": 5.55, "valence_top_at": "Γ", "conduction_bottom_at": "Γ", "valence_spin_splitting_meV": 0, "valence_spin_splitting_coefficient_α_eV_Å": 0, "conduction_spin_splitting_meV": 0, "conduction_spin_splitting_coefficient_α_eV_Å": 0}, "measured": ["Measured on MgSiO3 (enstatite, Pbca): band gap 8.8 eV (300 K, normal-incidence specular reflectance)."], "structure": {"cell": {"a": 9.263, "b": 8.726, "c": 5.317}, "sites": [["Mg", "4c", 0, 0.0962, 0.25], ["Mg", "4c", 0, 0.7371, 0.25], ["Si", "8d", 0.2078, 0.4088, 0.0663], ["O", "8d", 0.1181, 0.0939, 0.5783], ["O", "8d", 0.1231, 0.2502, 0.0696], ["O", "8d", 0.1504, 0.4753, 0.7901]], "relaxed_in": "r²SCAN", "starting_structure": "a measured one from the Crystallography Open Database"}, "ground_state": {"method": "r²SCAN", "program": "dft", "energy_above_hull_meV_per_atom": 6, "magnetic_order": "none"}, "notes_on_the_results": {"notes": ["Without the coupling, neither edge is a threefold level that lies clear of the other bands, so no split-off energy is given.", "The remaining notes are on the crystal's structure and ground state.", "The crystal lies 6 meV per atom above another structure of this formula, a measured one (COD 1548551) in space group P2_1/c."]}, "run_times": {"this_property": ["r²SCAN+SOC single point with band energies (40 atoms, 24 k-points, with a search for the band edges): 22 min on 16 vCPUs (AMD EPYC)."]}}